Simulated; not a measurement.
{"formula": "Ca2Au3Ge2", "space_group": "C2/m", "property": "Bader charges", "method": {"name": "r²SCAN, with Bader's analysis of the density", "program": "our DFT code", "known_error": "In our tests on over 100 crystals, our DFT code's and VASP's mean charges of an element differed by 0.01 e in the median, and by about 0.3 e at most, in perchlorates, where our DFT code's match a calculation with all the electrons."}, "notes": ["A Bader charge is not an oxidation state: in a salt it's usually smaller, and in an alloy it also counts how the atoms share the space.", "Our own script averages the atoms' charges, and gives any maximum of the density on a bond between two like atoms of a non-metal or metalloid to those atoms.", "Electrons between the atoms, as in an electride, count as an atom's unless the density has a maximum there.", "The values leave out spin–orbit coupling."], "structure": {"cell": {"a": 10.629, "b": 4.235, "c": 7.149, "beta": 115.54}, "sites": [["Ca", "4i", 0.3634, 0, 0.2382], ["Au", "2a", 0, 0, 0], ["Au", "4i", 0.1118, 0, 0.4368], ["Ge", "4i", 0.3499, 0, 0.7879]], "relaxed_in": "r²SCAN", "starting_structure": "a calculated one from the Alexandria database"}, "values": {"mean_charges_e": {"Ca": 1.41, "Au": -0.74, "Ge": -0.3}, "mean_basin_volumes_Å3": {"Ca": 13.7, "Au": 24.8, "Ge": 21.7}}, "ground_state": {"method": "r²SCAN", "program": "our DFT code", "energy_above_hull_meV_per_atom": 116, "magnetic_order": "none"}, "run_times": {"this_property": ["Our DFT code, r²SCAN single point with Bader charges (7 atoms, 672 k-points): 12 s on 16 vCPUs (AMD EPYC)."]}}